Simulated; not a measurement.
{"formula": "CaBi2HfO6", "space_group": "R3", "property": "dielectric response", "method": {"name": "r²SCAN perturbation theory, at 0 K", "program": "dft", "known_error": "In our tests of r²SCAN on salts of Pb or Bi, without spin–orbit coupling, the static permittivity was typically 17% from the measured one and up to 68% (12 crystals), and no electronic permittivity under 10 was compared with a measurement."}, "notes": ["r²SCAN can greatly overstate the polar distortion of a salt of Pb or Bi, and the frequencies and the static permittivity may then be well off.", "The indices and the reflectance, at normal incidence, hold well below the gap and above the vibrations, and the polarisability is by Clausius and Mossotti's relation. A single permittivity is a mean over directions, and the single index and the reflectance follow from the mean electronic permittivity. The principal indices are listed lowest first, and the birefringence is their spread.", "Tensors have x along a and y in the plane of a and b, and a Born tensor is that of the atom at its site's listed position, with a row for each direction of the field. An element's sites are numbered in the structure's order.", "The listed frequencies are harmonic, at Γ and transverse, with each degenerate set given once. Stability away from Γ wasn't calculated.", "The static permittivity is for a cell that keeps its shape, so it leaves out any part from a piezoelectric strain.", "The remaining notes are on the crystal's structure and ground state.", "With spin–orbit coupling a gap in r²SCAN is usually too narrow, so it needn't be nearer the real one than the gap without."], "caution": "Some of these results are doubtful; see the notes after them.", "values": {"static_permittivity": 32.3, "electronic_permittivity": 5.02, "ionic_permittivity": 27.3, "refractive_index": 2.24, "principal_refractive_indices": [2.202, 2.259, 2.259], "birefringence": 0.057, "reflectance_below_the_gap": 0.146, "electronic_polarisability_Å3_per_formula_unit": 20.5, "static_permittivity_tensor": [[36.4, 0, 0], [0, 36.4, 0], [0, 0, 24.3]], "electronic_permittivity_tensor": [[5.1, 0, 0], [0, 5.1, 0], [0, 0, 4.85]], "born_charges_e": [{"site": "Ca", "mean": 2.55, "tensor": [[2.62, 0.08, 0], [-0.08, 2.62, 0], [0, 0, 2.41]]}, {"site": "Bi1", "mean": 4.58, "tensor": [[4.93, -0.54, 0], [0.54, 4.93, 0], [0, 0, 3.88]]}, {"site": "Bi2", "mean": 4.31, "tensor": [[4.12, 0.47, 0], [-0.47, 4.12, 0], [0, 0, 4.69]]}, {"site": "Hf", "mean": 4.64, "tensor": [[4.85, 0.24, 0], [-0.24, 4.85, 0], [0, 0, 4.22]]}, {"site": "O1", "mean": -2.73, "tensor": [[-3.25, -0.45, 0.46], [-0.64, -2.54, -0.75], [0.61, -0.76, -2.4]]}, {"site": "O2", "mean": -2.63, "tensor": [[-2.0, 0.15, -0.26], [0.51, -3.23, -0.75], [-0.34, -0.63, -2.67]]}], "infrared_active_frequencies_cm-1": [72, 103, 129, 140, 211, 223, 248, 249, 253, 280, 311, 322, 379, 459, 460, 496, 531, 658], "permittivity_that_each_adds": [7.83, 0.15, 4.45, 2.81, 1.33, 3.97, 0.03, 0.39, 0.1, 2.61, 1.92, 0.65, 0.26, 0.21, 0.13, 0.46, 0.0, 0.0], "other_optical_frequencies_cm-1": [], "highest_polar_longitudinal_frequency_cm-1": 660}, "structure": {"cell": {"a": 5.913, "c": 14.847}, "sites": [["Ca", "3a", 0, 0, 0], ["Bi", "3a", 0, 0, 0.2172], ["Bi", "3a", 0, 0, 0.7148], ["Hf", "3a", 0, 0, 0.5053], ["O", "9b", 0.0123, 0.4195, 0.78], ["O", "9b", 0.0284, 0.7519, 0.6079]], "relaxed_in": "r²SCAN", "starting_structure": "a calculated one from the Alexandria database"}, "ground_state": {"method": "r²SCAN", "program": "dft", "energy_above_hull_meV_per_atom": 54, "magnetic_order": "none"}, "notes_on_the_results": {"notes": ["The k-mesh may be coarse for the vibrations. It wasn't refined further, since a small error in their forces would change the static permittivity by under 4%.", "Of the 27.3 that the ions add to the mean permittivity, 7.83 comes from the vibration at 72 cm⁻¹ (kinetic energy 79% Bi and 13% Hf), 4.45 from that at 129 cm⁻¹ (54% Bi, 29% Hf and 14% O) and 3.97 from that at 223 cm⁻¹ (64% O, 22% Hf and 12% Ca). The polar vibrations' mean frequency, weighted by what each adds and taken over inverse squares, is 113 cm⁻¹.", "The lowest optical vibration's kinetic energy is 79% Bi and 13% Hf, and the highest one's 100% O.", "The remaining notes are on the crystal's structure and ground state.", "Without spin–orbit coupling, a wide gap in r²SCAN of an oxide of Bi is typically within about 10% of the measured edge of absorption."]}, "run_times": {"this_property": ["r²SCAN DFPT Γ-point phonons, permittivity and Born charges with their ground state (10 atoms, 4×4×4 k-mesh, further k-points of its own for the field's response): 26 s on 16 vCPUs (AMD EPYC)."]}}